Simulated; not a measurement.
{"formula": "Co2NiRh", "space_group": "Pmma", "property": "magnetic ground state among collinear orders", "method": {"name": "r²SCAN", "program": "dft", "known_error": "On metals of V to Ni other than oxides and halides in our tests, it told rightly whether a magnet has a net moment or is an antiferromagnet in 82 of 96, made strong magnets' net moments 14% too large on average, and gave moments to 13 of 22 that have no magnetic order. Its competing phases and elements may have used any of our builds. Put on one zero, their energies agreed within 0.13 meV per atom in nine of ten, but about one magnetic run in fifty ended in another state."}, "notes": ["The moments are spins alone, and a site's is that within a sphere whose radius is about 0.4 of its atom's shortest bond.", "A label such as Co1 counts that element's sites, in the structure's order.", "Moments that are too large can reverse the polarisation's sign, as they do in iron.", "r²SCAN puts the magnetic metals Cr, Fe and Co too low in energy beside many of their compounds, so one that has been made can seem unstable, most of all where that element is among its competing phases.", "In our tests r²SCAN made most magnetic metals' net moments too large, a few by over half. A weak moment can be several times too large, and even a large one may not be real."], "caution": "Some of these results are doubtful; see the notes after them.", "values": {"magnetic_order": "ferromagnetic", "kind_of_order_is_decided_in_this_method": true, "net_moment_μB_per_formula_unit": 5.58, "magnetisation_T": 1.39, "site_moments_μB": {"Co1": 2.05, "Co2": 2.07, "Ni": 0.87, "Rh": 0.92}, "spin_polarisation_at_fermi_level_percent": -69, "list_of_orders": [{"order": "parallel spins", "energy_meV_per_magnetic_atom": 0}, {"order": "spins opposed in none of the Co1–Co2 pairs at 2.46 Å, none of the Co2–Co2 pairs at 2.47 Å, none of the Co2–Ni pairs at 2.54 Å and all of the Ni–Ni pairs at 2.61 Å (0.6 μB on Ni and 0.5 μB on Rh)", "energy_meV_per_magnetic_atom": 39}, {"order": "spins opposed in none of the Co1–Co2 pairs at 2.46 Å and half of the Co2–Co2 pairs at 2.47 Å (0.1 μB on Ni and 0.2 μB on Rh)", "energy_meV_per_magnetic_atom": 169}, {"order": "spins opposed in all of the Co1–Co2 pairs at 2.46 Å, all of the Co2–Co2 pairs at 2.47 Å, none of the Co2–Ni pairs at 2.54 Å and all of the Ni–Ni pairs at 2.61 Å (0.4 μB on Ni and 0.5 μB on Rh)", "energy_meV_per_magnetic_atom": 205}]}, "structure": {"cell": {"a": 3.623, "b": 3.598, "c": 7.15}, "sites": [["Co", "2e", 0.25, 0, 0.1183], ["Co", "2f", 0.25, 0.5, 0.8827], ["Ni", "2e", 0.25, 0, 0.6311], ["Rh", "2f", 0.25, 0.5, 0.3645]], "relaxed_in": "r²SCAN", "starting_structure": "a calculated one from the Alexandria database"}, "ground_state": {"method": "r²SCAN", "program": "dft", "energy_above_hull_meV_per_atom": 41}, "notes_on_the_results": {"notes": ["By their coarse meshes of k-points, the list's energies can be several meV off.", "The polarisation is averaged over about 0.1 eV, and is negative since it favours the minority spin.", "This is the lowest state found from 40 collinear starts. The list's distances and energies, per Co or Ni atom, are from rougher runs with fewer k-points, on the structure relaxed from parallel spins. With the two compared states relaxed and with the full k-points, the best other state lies 35 meV per Co or Ni atom higher. The list leaves out further states, from +169 up.", "The ground state leaves out spin–orbit coupling, which is strong on Rh, and can change or remove the moments, and with them the order and any gap."]}}